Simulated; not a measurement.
{"material": "amorphous SiO₂", "defect": "Bi in place of Si", "method": "These results are calculated by density functional theory, in the hybrid HSE06 unless a key names another functional. The film is modelled by 6 periodic cells, with no surface, which were chosen from 12 for a low energy, a wide gap and few dangling bonds. First the learned potential PET-MAD-S 1.6 quenched them from the melt at about 80 K/ps, with springs to keep hot anions from pairing. r²SCAN then aged each by keeping whichever of over 100 local disturbances lowered it, and r²SCAN+rVV10 relaxed it to zero stress. Plain r²SCAN then relaxed its atoms once more. Each site is a random Si atom of a cell. The film only relaxes about the defect, and isn't melted or annealed with it, so an impurity that was there during growth may be bonded otherwise. Our plane-wave PAW DFT code relaxed each charge at fixed volume and spin, first in r²SCAN (500 eV) from distorted starts and from the neighbouring charges' structures, and then in HSE06 (450 eV) from the best of those, at the k-point (¼, ¼, ¼), with Γ too for the band edges. Spin–orbit coupling and zero-point motion are left out. Charged cells have Kumagai and Oba's correction, and vertical levels that of Gake et al., both in our own code, with the film's dielectric constants from perturbation theory in r²SCAN, at Γ in one to three of its cells.", "known_error": "In our tests, mostly on vacancies, H and main-group guests in oxides and nitrides, a site's thermodynamic level in HSE06 moved by 0.05 eV in VASP at the same structures (root mean square), by 0.2 in a cell four times as large, and by 0.2 with 60% more starts, which moved a mean of six sites by 0.1. Most hardly moved, and a few by 1 eV or more. Those starts moved HSE06's vertical levels by 0.4 eV, and formation energies in both HSE06 and r²SCAN by 0.2, apart from two sites in Si₃N₄. Where we compared them, HSE06's gaps of such cells lay from about 1.5 eV under measured ones (SiO₂ and AlN) to about 1 over (Nb₂O₅), so whether a level near an edge is in a real film's gap isn't settled.", "check_against_measurements": "In HSE06, eleven vertical levels in amorphous oxides were 0.9 eV from measured absorption, photoemission and detrapping energies (root mean square), which misses our bar of 0.6, though an absorption also has the attraction that these leave out. The error in a change was 1.2 eV, against 2.1 for predicting none. HSE06's thermodynamic levels in two silicate glasses failed against redox potentials in melts: under 80% of pairs were in order, and changes were worse than predicting none. A melt compensates each charge and these cells don't, and the errors follow the defect's charge, by about 1 eV for each unit.", "warnings": ["Some of these results are doubtful; see the notes after them."], "definitions": "A level is the Fermi level at which two relaxed charges are equal in energy, whatever barrier lies between them. A vertical level keeps the atoms of its first charge, and has no attraction between electron and hole. Each method's edges are its own highest filled and lowest empty levels of the same cell with nothing added. They can be tail states, and they and the film's own traps can lie on the miscoordinated atoms that a fast quench leaves. U is the level at which a charge gains an electron less that at which it loses one. It is given only at sites where every carrier is on or beside the defect, and the spin on the Bi changes in both steps with no bond between anions made or broken, so its mean needn't be the difference of the mean levels. A carrier counts as spread if under about half of it lies in a sphere of 15 atoms' volume. So small a cell can't hold a shallow, hydrogen-like state. A state with no unpaired electron is spin-restricted. Each method has its own state of each charge, which is the lowest that it found, except that one with a spread carrier has to be 0.7 eV lower to count, and one with a carrier trapped elsewhere 0.5 eV. Charges that weren't tried can be lower, as the film itself can trap further carriers. A bond is any contact within 0.45 Å of the covalent radii's sum that no third atom bridges at over 80°. Formation energies have the Fermi level at the method's own valence edge, and exchange atoms with rhombohedral Bi and Si. They leave out what the glass itself gained, where undoing the defect shows a gain. If the Bi held all the change, its formal valence would be the charge plus 4. An atom's spin or share is that in its Voronoi cell.", "charges_tried": ["+1", "0", "−1", "−2"], "site": "5 of 6", "place_angstrom": [2.16, 7.78, 2.51], "bonds_of_the_Si_that_was_there_in_r2scan": "O at 1.61, O at 1.61, O at 1.62, O at 1.64 Å", "the_host_cells_atoms_by_number_of_bonds_in_r2scan": {"O": {"2": 72}, "Si": {"4": 36}}, "structure_before_relaxing_made_from_the_r2scan_host": {"lattice_angstrom": [[11.877, -0.06, -0.297], [-0.068, 11.385, -0.465], [-0.317, -0.476, 11.243]], "positions_angstrom": {"O1": [5.76, 6.25, 10.24], "O2": [6.48, -0.36, 7.38], "O3": [9.84, 4.15, 0.96], "O4": [4.8, 6.81, 7.69], "O5": [5.25, 3.54, -0.12], "O6": [11.4, 9.49, 7.95], "O7": [1.22, 1.02, 10.57], "O8": [0.94, 4.47, 8.99], "O9": [3.06, 2.71, 9.34], "O10": [4.76, 6.53, 3.7], "O11": [6.75, 5.13, 1.15], "O12": [8.39, 1.08, 6.36], "O13": [3.46, 5.29, 9.33], "O14": [11.2, 0.19, 5.59], "O15": [4.84, 10.05, 8.8], "O16": [8.43, 9.53, -0.23], "O17": [0.31, 7.93, 6.27], "O18": [10.52, 5.15, 7.31], "O19": [1.69, 4.62, 3.09], "O20": [1.73, 10.85, 5.32], "O21": [11.64, 9.66, 3.37], "O22": [7.74, 4.56, 10.16], "O23": [7.79, 10.16, 4.8], "O24": [3.38, 1.71, 6.04], "O25": [1.14, 8.69, 1.66], "O26": [3.09, -0.08, 7.99], "O27": [7.16, 10.96, 9.42], "O28": [11.54, 10.78, 1.01], "O29": [11.13, 3.67, 3.34], "O30": [5.88, 9.14, 3.41], "O31": [1.48, 3.14, 5.09], "O32": [8.21, 7.13, 0.59], "O33": [2.55, 6.49, 1.58], "O34": [5.38, 1.32, 9.15], "O35": [4.0, 4.14, 4.92], "O36": [0.9, 0.68, 3.74], "O37": [10.39, 8.42, 1.27], "O38": [9.08, 2.22, 2.79], "O39": [0.43, 2.06, 1.6], "O40": [10.5, 5.2, 9.89], "O41": [5.85, 4.47, 8.34], "O42": [8.43, 3.48, 5.41], "O43": [0.14, 6.98, 8.76], "O44": [8.76, 6.06, 5.4], "O45": [2.18, 11.55, 1.0], "O46": [9.72, 10.61, 9.69], "O47": [0.37, 5.49, 5.24], "O48": [2.37, 10.06, 9.78], "O49": [11.27, 2.87, 10.47], "O50": [2.61, 6.65, 6.09], "O51": [4.87, 4.12, 2.52], "O52": [2.78, 4.05, 7.15], "O53": [8.74, 4.79, 3.16], "O54": [9.83, 7.63, 7.18], "O55": [2.08, 3.88, 0.6], "O56": [8.58, 0.67, 0.89], "O57": [3.46, 8.61, 2.96], "O58": [8.94, 10.24, 7.17], "O59": [8.21, 9.15, 2.38], "O60": [2.93, 8.65, 7.65], "O61": [7.23, 0.16, 3.11], "O62": [4.5, 8.36, 5.51], "O63": [6.49, 4.88, 4.53], "O64": [12.04, 5.45, 0.88], "O65": [10.86, 0.6, 8.24], "O66": [10.53, 2.55, 6.63], "O67": [8.22, 3.13, 7.99], "O68": [8.02, 5.79, 7.86], "O69": [1.38, 7.4, 3.87], "O70": [1.12, 1.52, 7.31], "O71": [4.06, 1.26, -0.15], "O72": [6.72, 2.42, 1.75], "Si73": [2.38, 0.64, 6.76], "Si74": [1.17, 6.89, 5.38], "Si75": [8.08, 4.83, 4.62], "Si76": [5.0, 4.93, 3.92], "Si77": [8.91, 2.57, 6.63], "Si78": [0.38, 11.02, 4.43], "Si79": [1.68, 5.13, 1.58], "Si80": [2.34, -0.01, 11.17], "Si81": [4.96, 5.73, 8.9], "Si82": [11.41, 1.22, 6.86], "Si83": [0.97, 2.71, 0.21], "Si84": [0.64, 4.23, 4.26], "Si85": [2.52, 4.12, 8.73], "Si86": [3.27, 9.99, 8.44], "Si87": [7.87, 1.35, 2.16], "Si88": [11.62, 9.34, 1.76], "Si89": [11.41, 7.98, 7.39], "Si90": [5.91, 3.77, 1.33], "Si91": [10.19, 10.55, 8.15], "Si92": [8.62, 11.03, -0.79], "Si93": [7.47, 4.44, 8.57], "Si94": [5.99, -0.18, 8.91], "Si95": [4.7, 8.15, 3.91], "Si96": [9.28, 6.15, 6.92], "Si97": [3.75, 7.59, 6.74], "Si98": [-0.37, 5.43, 8.9], "Si99": [9.73, 3.69, 2.53], "Si100": [0.83, 0.6, 2.14], "Si101": [4.27, 1.99, 10.14], "Si102": [7.25, 6.03, -0.09], "Si103": [7.87, 10.96, 6.2], "Si104": [8.8, 8.56, 1.0], "Si105": [10.65, 4.21, 11.17], "Si106": [7.23, 10.04, 3.3], "Si107": [2.95, 3.27, 5.77], "Bi108": [2.16, 7.78, 2.51]}}, "gap_in_hse06_ev": 7.45, "gap_in_r2scan_ev": 6.3, "levels": [{"charges": "+1/0", "above_valence_edge_in_hse06_ev": 2.01, "below_conduction_edge_in_hse06_ev": 5.44, "above_valence_edge_in_r2scan_ev": 0.93, "notes_on_hse06": ["Here the spin changes on the atoms beside the Bi, and hardly on the Bi itself."]}, {"charges": "0/−1", "above_valence_edge_in_hse06_ev": 2.79, "below_conduction_edge_in_hse06_ev": 4.66, "above_valence_edge_in_r2scan_ev": 1.96, "notes_on_hse06": ["Here the spin changes on the atoms beside the Bi, and hardly on the Bi itself."]}, {"charges": "−1/−2", "above_valence_edge_in_hse06_ev": 7.73, "below_conduction_edge_in_hse06_ev": -0.28, "above_valence_edge_in_r2scan_ev": 6.78, "notes_on_hse06": ["Here it lies above the conduction edge, so charge −2 is at best metastable."]}], "vertical_levels": [{"from_charge": "+1", "to_charge": "0", "above_valence_edge_in_hse06_ev": 5.32, "below_conduction_edge_in_hse06_ev": 2.13}, {"from_charge": "0", "to_charge": "−1", "above_valence_edge_in_hse06_ev": 4.84, "below_conduction_edge_in_hse06_ev": 2.61}, {"from_charge": "−1", "to_charge": "0", "above_valence_edge_in_hse06_ev": 1.46, "below_conduction_edge_in_hse06_ev": 5.99}, {"from_charge": "−2", "to_charge": "−1", "above_valence_edge_in_hse06_ev": 5.56, "below_conduction_edge_in_hse06_ev": 1.89}], "states_in_hse06": [{"charge": "+1", "unpaired_electrons": 0, "lowest_of_the_charges_tried_at_fermi_levels": "below 2.01 eV", "formation_energy_in_r2scan_ev": 5.88, "correction_included_in_hse06_ev": 0.63, "bonds_of_the_added_Bi": "O at 2.02, O at 2.04, O at 2.44 Å", "new_bonds_between_anions": ["O1–O25 at 1.45 Å"], "unpaired_electrons_tried_in_either_method": [0], "starts": {"HSE06": 2, "r²SCAN": 17}, "largest_force_ev_per_angstrom": 0.006, "relaxed_positions_of_atoms_that_moved_over_0.15_angstrom": {"O1": [5.37, 6.92, 9.66], "O2": [6.64, -0.3, 7.52], "O4": [4.47, 6.76, 7.17], "O6": [11.35, 9.33, 8.2], "O7": [1.21, 0.71, 10.54], "O8": [0.85, 4.35, 8.93], "O10": [5.08, 6.46, 3.7], "O11": [6.82, 5.02, 1.31], "O13": [3.27, 5.44, 9.21], "O14": [11.23, 0.88, 5.48], "O15": [4.84, 9.98, 8.6], "O16": [8.92, 9.46, -0.11], "O17": [0.0, 7.86, 6.36], "O18": [10.41, 5.21, 7.23], "O19": [1.72, 4.94, 3.01], "O20": [1.51, 11.04, 5.54], "O21": [11.24, 9.98, 3.77], "O22": [7.45, 4.79, 10.14], "O25": [5.68, 6.75, -0.28], "O26": [3.05, 0.05, 8.06], "O27": [7.05, 10.65, 9.63], "O28": [12.43, 9.68, 1.49], "O29": [11.32, 3.55, 3.05], "O31": [1.53, 3.33, 4.98], "O32": [8.18, 7.17, 0.76], "O33": [2.95, 5.56, 0.8], "O36": [1.09, 0.5, 3.68], "O37": [10.4, 8.17, 1.81], "O39": [0.11, 0.98, 1.39], "O40": [10.38, 4.8, 9.76], "O41": [5.63, 4.62, 8.29], "O42": [8.69, 3.59, 5.55], "O43": [0.02, 6.83, 8.87], "O44": [8.65, 6.19, 5.39], "O45": [2.42, 11.26, 0.93], "O46": [9.66, 10.8, 9.62], "O47": [0.1, 5.58, 4.98], "O48": [2.52, 9.89, 9.71], "O49": [11.13, 2.43, 10.62], "O50": [2.27, 6.86, 5.63], "O53": [8.99, 4.83, 3.25], "O54": [9.65, 7.64, 7.39], "O55": [1.78, 3.11, 1.07], "O57": [3.71, 8.14, 2.33], "O58": [9.08, 10.29, 7.08], "O60": [2.84, 8.77, 7.34], "O62": [4.19, 8.46, 5.07], "O63": [6.63, 4.62, 4.47], "O64": [12.22, 5.2, 0.53], "O65": [11.18, 0.4, 8.16], "O66": [10.42, 2.64, 7.23], "O67": [7.92, 3.19, 8.06], "O68": [7.86, 5.81, 7.81], "O69": [0.6, 7.83, 3.74], "O70": [1.16, 1.84, 7.42], "Si73": [2.31, 0.83, 6.87], "Si74": [0.73, 7.06, 5.17], "Si76": [5.14, 4.86, 3.93], "Si77": [8.85, 2.65, 6.82], "Si78": [0.26, 11.31, 4.52], "Si79": [1.75, 4.7, 1.42], "Si80": [2.44, -0.18, 11.1], "Si81": [4.66, 5.89, 8.5], "Si82": [11.46, 1.45, 6.99], "Si83": [0.71, 2.08, 0.36], "Si84": [0.67, 4.35, 4.09], "Si86": [3.28, 10.0, 8.27], "Si88": [11.61, 8.86, 2.63], "Si89": [11.25, 7.88, 7.55], "Si93": [7.24, 4.55, 8.56], "Si95": [4.73, 8.05, 3.59], "Si96": [9.14, 6.2, 6.93], "Si97": [3.46, 7.71, 6.29], "Si98": [-0.49, 5.28, 8.84], "Si100": [1.07, -0.08, 2.18], "Si102": [7.23, 6.05, 0.17], "Si104": [8.94, 8.53, 1.21], "Si105": [10.68, 3.92, 11.08], "Bi108": [3.47, 7.48, 0.41]}}, {"charge": "0", "unpaired_electrons": 1, "carriers": "on or beside the defect", "lowest_of_the_charges_tried_at_fermi_levels": "above 2.01 eV and below 2.79 eV", "formation_energy_in_r2scan_ev": 6.82, "bonds_of_the_added_Bi": "O at 2.07, O at 2.09, O at 2.10 Å", "atoms_with_most_spin": [{"atom": "O1", "spin": 0.8, "from_the_added_atom_angstrom": 2.9, "bonds": "Si at 1.65 Å"}, {"atom": "O25", "spin": 0.16, "from_the_added_atom_angstrom": 2.1, "bonds": "Si at 1.62, Bi at 2.10 Å"}], "unpaired_electrons_tried_in_either_method": [1], "starts": {"HSE06": 1, "r²SCAN": 22}, "largest_force_ev_per_angstrom": 0.034, "relaxed_positions_of_atoms_that_moved_over_0.15_angstrom": {"O1": [5.23, 7.23, 9.34], "O2": [6.59, -0.32, 7.53], "O4": [4.46, 6.69, 6.95], "O6": [11.4, 9.39, 8.09], "O7": [1.17, 0.76, 10.49], "O10": [5.06, 6.46, 3.7], "O11": [7.03, 4.78, 1.38], "O12": [8.39, 1.22, 6.54], "O13": [3.28, 5.49, 9.1], "O14": [11.17, 0.81, 5.52], "O16": [8.77, 9.37, -0.09], "O17": [0.01, 7.89, 6.27], "O18": [10.42, 5.25, 7.21], "O19": [1.73, 4.95, 2.97], "O20": [1.48, 11.02, 5.49], "O21": [11.22, 9.97, 3.73], "O22": [7.4, 4.9, 10.24], "O25": [5.68, 6.7, 0.16], "O27": [7.07, 10.7, 9.64], "O28": [12.39, 9.76, 1.43], "O29": [11.31, 3.55, 3.0], "O31": [1.5, 3.34, 4.93], "O32": [8.18, 7.09, 0.98], "O33": [3.0, 5.55, 0.73], "O36": [1.0, 0.55, 3.67], "O37": [10.43, 8.16, 1.74], "O38": [9.0, 2.33, 2.72], "O39": [0.08, 1.05, 1.36], "O40": [10.4, 4.88, 9.74], "O41": [5.67, 4.72, 8.29], "O42": [8.64, 3.6, 5.59], "O44": [8.59, 6.19, 5.44], "O45": [2.37, 11.35, 0.9], "O47": [0.1, 5.61, 4.9], "O48": [2.46, 9.93, 9.66], "O49": [11.11, 2.51, 10.59], "O50": [2.26, 6.89, 5.54], "O53": [9.04, 4.86, 3.32], "O54": [9.69, 7.7, 7.33], "O55": [1.77, 3.15, 1.03], "O56": [8.65, 0.51, 1.01], "O57": [3.78, 8.18, 2.27], "O59": [8.35, 9.3, 2.51], "O60": [2.89, 8.74, 7.32], "O62": [4.18, 8.52, 5.0], "O63": [6.63, 4.61, 4.44], "O64": [12.24, 5.26, 0.51], "O65": [11.06, 0.48, 8.24], "O66": [10.43, 2.69, 7.21], "O67": [7.96, 3.3, 8.14], "O68": [7.92, 5.92, 7.92], "O69": [0.62, 7.85, 3.65], "O70": [1.13, 1.79, 7.42], "O72": [6.62, 2.16, 1.65], "Si73": [2.29, 0.8, 6.82], "Si74": [0.73, 7.08, 5.08], "Si76": [5.13, 4.86, 3.9], "Si77": [8.83, 2.71, 6.9], "Si78": [0.22, 11.3, 4.51], "Si79": [1.78, 4.75, 1.37], "Si80": [2.39, -0.14, 11.06], "Si81": [4.67, 6.0, 8.39], "Si82": [11.42, 1.44, 7.01], "Si83": [0.69, 2.14, 0.32], "Si84": [0.66, 4.36, 4.02], "Si86": [3.27, 9.99, 8.26], "Si88": [11.61, 8.89, 2.57], "Si89": [11.28, 7.92, 7.47], "Si90": [5.94, 3.59, 1.38], "Si92": [8.67, 10.87, -0.69], "Si93": [7.25, 4.67, 8.67], "Si95": [4.75, 8.06, 3.54], "Si96": [9.14, 6.25, 6.95], "Si97": [3.46, 7.72, 6.2], "Si98": [-0.47, 5.33, 8.81], "Si100": [1.02, -0.01, 2.15], "Si102": [7.14, 6.03, 0.36], "Si104": [8.92, 8.48, 1.26], "Si105": [10.69, 4.0, 11.07], "Bi108": [3.73, 7.44, 0.32]}}, {"charge": "−1", "unpaired_electrons": 0, "carriers": "on or beside the defect", "lowest_of_the_charges_tried_at_fermi_levels": "above 2.79 eV", "formation_energy_in_r2scan_ev": 8.77, "correction_included_in_hse06_ev": 0.2, "bonds_of_the_added_Bi": "O at 2.06, O at 2.15, O at 2.21, O at 2.36 Å", "unpaired_electrons_tried_in_either_method": [0, 2], "starts": {"HSE06": 2, "r²SCAN": 48}, "largest_force_ev_per_angstrom": 0.035, "relaxed_positions_of_atoms_that_moved_over_0.15_angstrom": {"O1": [5.03, 7.18, 9.58], "O2": [6.57, -0.36, 7.54], "O3": [9.87, 4.29, 0.94], "O4": [4.46, 6.74, 6.97], "O6": [11.43, 9.41, 8.08], "O7": [1.16, 0.79, 10.51], "O8": [0.83, 4.36, 8.87], "O9": [3.16, 2.87, 9.31], "O10": [4.99, 6.5, 3.79], "O11": [7.22, 4.62, 1.39], "O12": [8.34, 1.26, 6.64], "O13": [3.19, 5.52, 9.03], "O14": [11.13, 0.83, 5.57], "O16": [8.71, 9.36, -0.03], "O17": [0.0, 7.89, 6.25], "O18": [10.39, 5.27, 7.22], "O19": [1.76, 4.99, 2.92], "O20": [1.45, 11.04, 5.53], "O21": [11.22, 10.0, 3.73], "O22": [7.29, 4.99, 10.29], "O23": [7.8, 10.31, 4.92], "O25": [5.79, 6.66, 0.83], "O27": [7.07, 10.71, 9.64], "O28": [12.45, 9.82, 1.47], "O29": [11.33, 3.56, 2.98], "O31": [1.53, 3.33, 4.86], "O32": [8.36, 7.0, 1.03], "O33": [3.05, 5.55, 0.64], "O37": [10.5, 8.23, 1.71], "O38": [8.99, 2.36, 2.7], "O39": [0.08, 1.1, 1.39], "O40": [10.4, 4.91, 9.75], "O41": [5.62, 4.83, 8.29], "O42": [8.58, 3.6, 5.64], "O44": [8.56, 6.21, 5.49], "O45": [2.4, 11.46, 0.95], "O47": [0.13, 5.62, 4.87], "O49": [11.11, 2.54, 10.61], "O50": [2.27, 6.91, 5.56], "O52": [2.69, 4.09, 7.03], "O53": [9.1, 4.87, 3.38], "O54": [9.69, 7.73, 7.34], "O55": [1.78, 3.18, 1.02], "O56": [8.66, 0.53, 1.0], "O57": [3.8, 8.29, 2.28], "O59": [8.38, 9.23, 2.57], "O60": [2.86, 8.78, 7.34], "O62": [4.15, 8.59, 5.02], "O63": [6.63, 4.66, 4.42], "O64": [12.28, 5.3, 0.49], "O65": [11.04, 0.5, 8.29], "O66": [10.39, 2.71, 7.26], "O67": [7.92, 3.39, 8.2], "O68": [7.92, 5.99, 8.0], "O69": [0.65, 7.89, 3.66], "O70": [1.1, 1.8, 7.43], "O72": [6.57, 2.1, 1.7], "Si73": [2.26, 0.81, 6.85], "Si74": [0.75, 7.1, 5.07], "Si77": [8.78, 2.76, 6.98], "Si78": [0.19, 11.34, 4.54], "Si79": [1.85, 4.8, 1.31], "Si81": [4.63, 6.14, 8.48], "Si82": [11.38, 1.46, 7.06], "Si83": [0.7, 2.18, 0.34], "Si84": [0.7, 4.39, 3.97], "Si88": [11.66, 8.94, 2.57], "Si90": [5.99, 3.58, 1.39], "Si92": [8.66, 10.85, -0.67], "Si93": [7.18, 4.76, 8.72], "Si95": [4.72, 8.11, 3.56], "Si96": [9.12, 6.28, 6.99], "Si97": [3.47, 7.76, 6.22], "Si98": [-0.47, 5.33, 8.81], "Si100": [1.05, 0.06, 2.19], "Si102": [7.2, 6.0, 0.52], "Si103": [7.91, 11.08, 6.31], "Si104": [8.96, 8.46, 1.29], "Si105": [10.72, 4.05, 11.08], "Bi108": [3.97, 7.46, 0.24]}}, {"charge": "−2", "unpaired_electrons": 1, "carriers": "on or beside the defect", "formation_energy_in_r2scan_ev": 15.55, "correction_included_in_hse06_ev": 1.19, "bonds_of_the_added_Bi": "O at 2.10, O at 2.28, O at 2.33 Å", "atoms_with_most_spin": [{"atom": "Bi108", "spin": 0.71}], "other_minima": [{"uncorrected_energy_over_this_in_hse06_ev": 0.27, "unpaired_electrons": 1}], "unpaired_electrons_tried_in_either_method": [1], "starts": {"HSE06": 2, "r²SCAN": 28}, "largest_force_ev_per_angstrom": 0.042, "relaxed_positions_of_atoms_that_moved_over_0.15_angstrom": {"O1": [5.25, 7.2, 9.45], "O2": [6.58, -0.37, 7.51], "O4": [4.54, 6.73, 6.91], "O5": [5.4, 3.52, -0.09], "O7": [1.15, 0.78, 10.47], "O9": [3.23, 2.89, 9.28], "O10": [4.97, 6.53, 3.8], "O11": [7.23, 4.65, 1.4], "O12": [8.36, 1.23, 6.63], "O13": [3.26, 5.58, 8.95], "O14": [11.15, 0.82, 5.52], "O16": [8.76, 9.38, -0.04], "O17": [0.03, 7.84, 6.27], "O18": [10.46, 5.26, 7.23], "O19": [1.81, 4.96, 2.87], "O20": [1.49, 11.06, 5.46], "O21": [11.25, 10.0, 3.71], "O22": [7.32, 4.95, 10.29], "O23": [7.83, 10.3, 4.89], "O25": [5.87, 6.73, 0.81], "O27": [7.09, 10.68, 9.6], "O28": [12.53, 9.77, 1.47], "O29": [11.35, 3.54, 2.98], "O31": [1.57, 3.32, 4.83], "O32": [8.46, 6.97, 0.97], "O33": [3.03, 5.31, 0.42], "O37": [10.54, 8.24, 1.71], "O39": [0.02, 0.96, 1.3], "O40": [10.41, 4.87, 9.74], "O41": [5.67, 4.79, 8.24], "O42": [8.56, 3.59, 5.64], "O44": [8.62, 6.19, 5.48], "O45": [2.4, 11.46, 0.91], "O47": [0.18, 5.59, 4.84], "O48": [2.45, 9.98, 9.67], "O49": [11.06, 2.47, 10.57], "O50": [2.31, 6.89, 5.56], "O52": [2.66, 4.09, 7.05], "O53": [9.11, 4.83, 3.38], "O54": [9.72, 7.71, 7.34], "O55": [1.66, 3.06, 1.12], "O57": [3.73, 8.35, 2.34], "O59": [8.39, 9.18, 2.56], "O60": [2.88, 8.74, 7.36], "O62": [4.16, 8.62, 5.05], "O63": [6.64, 4.71, 4.41], "O64": [12.25, 5.21, 0.52], "O65": [11.03, 0.49, 8.23], "O66": [10.41, 2.7, 7.22], "O67": [7.96, 3.35, 8.21], "O68": [7.98, 5.94, 7.99], "O69": [0.67, 7.88, 3.68], "O70": [1.11, 1.78, 7.41], "O71": [4.03, 1.32, -0.29], "O72": [6.59, 2.13, 1.75], "Si73": [2.29, 0.82, 6.82], "Si74": [0.79, 7.06, 5.08], "Si77": [8.8, 2.74, 6.96], "Si78": [0.22, 11.35, 4.49], "Si79": [1.87, 4.72, 1.24], "Si81": [4.71, 6.13, 8.43], "Si82": [11.4, 1.45, 7.01], "Si83": [0.64, 2.11, 0.32], "Si84": [0.75, 4.37, 3.92], "Si86": [3.26, 10.0, 8.26], "Si88": [11.71, 8.91, 2.57], "Si90": [6.01, 3.61, 1.4], "Si92": [8.67, 10.86, -0.69], "Si93": [7.21, 4.73, 8.71], "Si95": [4.69, 8.14, 3.56], "Si96": [9.17, 6.25, 6.99], "Si97": [3.51, 7.74, 6.22], "Si100": [1.05, 0.02, 2.15], "Si102": [7.23, 6.02, 0.5], "Si104": [9.0, 8.44, 1.27], "Si105": [10.71, 3.99, 11.08], "Bi108": [4.35, 8.04, 0.16]}}], "notes_on_the_results": {"warnings": ["HSE06 often shares a hole between two O in silica, as at five of our six sites of Al there, where spin resonance finds it on one."]}}